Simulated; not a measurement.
{"formula": "Ba2NpF8", "space_group": "C2/m", "property": "band gap", "method": {"name": "HSE06, without phonons or spin–orbit coupling", "program": "dft", "known_error": "We have no test on such magnets, and in our tests on four magnetic dioxides of actinides HSE06 missed the measured gap by 0.3 eV on average."}, "notes": ["Spin–orbit coupling, which is left out, splits a partly filled f shell, and may change this gap markedly.", "Coordinates of k are in the reciprocal axes of the conventional cell.", "The remaining notes are on the crystal's structure and ground state.", "A partly filled 5f shell has several states in r²SCAN, and a calculation can end in one that is up to 0.1 eV per atom above the lowest, with another gap and another ranking of the magnetic orders.", "The ground state's moments on neptunium are the spins alone, without the orbital moments that spin–orbit coupling brings. The real moments on neptunium, and their order, may be quite different, or they may vanish.", "r²SCAN puts the filled 5f levels of neptunium too high and the empty ones too low, so the real gap may be much wider than r²SCAN's, as it was by 1.5 to 2 eV in our tests of three dioxides.", "r²SCAN can choose the wrong magnetic order, or give one to a crystal that really has none."], "caution": "The crystal's structure or ground state is in some doubt; see the notes after the results.", "structure": {"cell": {"a": 15.279, "b": 4.219, "c": 5.658, "beta": 110.03}, "sites": [["Ba", "4i", 0.3239, 0, 0.3179], ["Np", "2a", 0, 0, 0], ["F", "4i", 0.0946, 0, 0.3864], ["F", "4i", 0.132, 0, 0.9271], ["F", "4i", 0.2834, 0, 0.7391], ["F", "4i", 0.487, 0, 0.2008]], "relaxed_in": "r²SCAN", "starting_structure": "a calculated one from the Alexandria database"}, "values": {"band_gap_eV": 3.99, "gap_type": "direct", "valence_top_at": "zone-boundary point k = (0.5, 0.5, −0.5)", "conduction_bottom_at": "zone-boundary point k = (0.5, 0.5, −0.5)", "least_direct_gap_eV": 3.99, "band_gap_with_spin_orbit_eV": null}, "ground_state": {"method": "r²SCAN", "program": "dft", "energy_above_hull_meV_per_atom": 1, "band_gap_eV": 1.56, "band_gap_with_spin_orbit_eV": 1.47, "magnetic_order": "ferromagnetic", "kind_of_order_is_decided_in_this_method": false}, "notes_on_the_results": {"notes": ["Both edges belong to the majority spin.", "The conduction bands are as low at the zone-boundary point k = (0.5, 0.5, 0), to within 0.01 eV.", "HSE06 with spin–orbit coupling isn't set up here for magnets. The change that the coupling makes in r²SCAN would leave a gap of 3.90 eV, but what it does to this partly filled shell there needn't hold in HSE06.", "The remaining notes are on the crystal's structure and ground state.", "The magnetic order is undecided, since the lowest states are too close to rank with confidence."]}, "run_times": {"this_property": ["HSE06 single point with band energies, 2 runs (11 atoms, 48 k-points, bands at 5 k-points, spin-polarised): 1.9 to 4.2 min each on 16 vCPUs.", "PBEsol+U single point, 2 runs (11 atoms, 15 k-points, spin-polarised): 7 to 9 s each on 4 vCPUs (Intel Xeon).", "PBEsol+U search for the lowest filling of the orbitals (11 atoms, 15 k-points, spin-polarised, light settings): 21 s on 4 vCPUs (Intel Xeon).", "Together these used 1.7 vCPU-hours."]}}